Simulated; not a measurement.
{"formula": "C9H9BrN2O4", "space_group": "P-1", "property": "refractive index and optical absorption", "method": {"name": "r²SCAN+rVV10 by independent particles, moved to HSE06's gap, without excitons, local fields, phonons or spin–orbit coupling", "program": "dft", "known_error": "In our tests on three crystals of molecules or rare-gas atoms the refractive index was 6 to 9% too high, partly because their relaxed cells are denser than the measured ones."}, "notes": ["Local fields, which are strong in a molecule or a molecular ion, would lower the index most along its bonds, and can halve the birefringence, though they hardly changed a carbonate's.", "The onsets rest on HSE06's gap, which is too narrow in such crystals, and leave out excitons, which lower a real edge and so take back much of that error, or reverse it. In our two tests, that gap lay 0.3 and 0.4 eV above the measured edge of absorption.", "Coordinates of k are in the reciprocal axes of the conventional cell.", "The remaining notes are on the crystal's structure and ground state.", "In a crystal of molecules, the gap in r²SCAN+rVV10 was typically 35 to 45% narrower than by G₀W₀ in our tests."], "values": {"refractive_index_at_long_wavelengths": 1.76, "electronic_permittivity": 3.1, "refractive_index_at_589_nm": 1.81, "refractive_index_at_589_nm_by_polarisation": {"at 38° from b": 1.52, "at 35° from a": 1.78, "at 48° from c": 2.09}, "birefringence_at_long_wavelengths": 0.5, "birefringence_at_589_nm": 0.565, "abbe_number": 19, "onset_of_direct_absorption_at_1_per_μm_eV": 3.43, "onset_above_band_gap_eV": 0.07, "onset_of_direct_absorption_at_10_per_μm_eV": 4.05, "direct_absorption_at_589_nm_per_μm": 0, "efficiency_of_an_ideal_solar_cell_0.5_μm_thick_by_direct_absorption_percent": 1.5}, "structure": {"cell": {"a": 5.613, "b": 9.448, "c": 10.088, "alpha": 82.72, "beta": 75.85, "gamma": 86.72}, "sites": [["C", "2i", 0.0614, 0.0823, 0.1224], ["C", "2i", 0.0897, 0.4072, 0.2924], ["C", "2i", 0.1165, 0.293, 0.5341], ["C", "2i", 0.1421, 0.716, 0.3852], ["C", "2i", 0.1654, 0.2798, 0.9443], ["C", "2i", 0.1792, 0.8603, 0.8424], ["C", "2i", 0.212, 0.3431, 0.4023], ["C", "2i", 0.2315, 0.1519, 0.0173], ["C", "2i", 0.2411, 0.7358, 0.9127], ["H", "2i", 0.1095, 0.9827, 0.1773], ["H", "2i", 0.1243, 0.579, 0.075], ["H", "2i", 0.2449, 0.2541, 0.5959], ["H", "2i", 0.2512, 0.6276, 0.5461], ["H", "2i", 0.267, 0.4382, 0.7847], ["H", "2i", 0.4107, 0.3405, 0.3675], ["H", "2i", 0.4186, 0.1114, 0.9864], ["H", "2i", 0.4211, 0.6831, 0.8903], ["H", "2i", 0.4948, 0.3082, 0.8082], ["O", "2i", 0.1442, 0.5773, 0.6807], ["O", "2i", 0.1847, 0.7652, 0.2628], ["O", "2i", 0.2274, 0.4457, 0.1772], ["O", "2i", 0.3219, 0.67, 0.4423], ["N", "2i", 0.0696, 0.6696, 0.0168], ["N", "2i", 0.323, 0.3513, 0.8421], ["Br", "2i", 0.414, 0.9577, 0.6978]], "relaxed_in": "r²SCAN+rVV10", "starting_structure": "a measured one from the Crystallography Open Database"}, "ground_state": {"method": "r²SCAN+rVV10", "program": "dft", "energy_above_hull_meV_per_atom": 242, "magnetic_order": "none"}, "notes_on_the_results": {"notes": ["Every transition is moved up by 0.84 eV, which makes the least direct gap 3.38 eV, as in HSE06. The band gap in HSE06 is 3.35 eV, and without phonons nothing is absorbed between the two.", "The transition across r²SCAN+rVV10's least direct gap, at the zone-boundary point k = (0.5, 0.5, 0), is forbidden or nearly so: its Kane energy 2|p|²/m is under 0.01 eV. The first transition at that point whose mean Kane energy is 1 eV or more lies 1.54 eV higher.", "Some polarisation reaches 1 per μm at 3.38 eV, and at 3.52 eV all of them do, a spread of 0.14 eV. The first polarisation lies at 25° from a and the last nearly perpendicular to the ac plane, 73° apart. In between, the strongest absorption falls back to 2.0 per μm, at 3.50 eV.", "Up to 10 eV, the mean ε₂, smoothed by 0.1 eV, has 5 peaks, of which the lowest in energy and the most prominent are 1.1 at 4.1 eV, 5.2 at 5.1 eV, 2.1 at 7.9 eV and 2.9 at 9.8 eV."]}, "run_times": {"this_property": ["HSE06 single point with band energies (50 atoms, 20 k-points, bands at 6 k-points): 29 s on 32 vCPUs (Intel Xeon).", "r²SCAN+rVV10 single point with independent-particle optics (50 atoms, 40 k-points, 209 bands, k·p interpolation between the k-points): 46 s on 16 vCPUs (AMD EPYC).", "r²SCAN+rVV10 single point with independent-particle optics (50 atoms, 40 k-points, 1 k-point for the optics, 71 empty bands): 38 s on 16 vCPUs (AMD EPYC).", "Together these used 38 vCPU-minutes."]}}